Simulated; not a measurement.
{"fragment": "N", "formula": "N", "covered_by": "NH*, 8 in the cell, or 7.1 a nm²", "face": "Mo(110)", "about": "Part of a network of reactions for the thermal atomic layer deposition of Mo on itself. The slab was cut from the crystal at rev-vdW-DF2's lattice (a = 3.149 Å), and is 6.7 Å thick, with its lowest 50% of atoms held. In rev-vdW-DF2's tests of this slab with Cl, CO and an adatom, a finer k-mesh than the energies' moved an energy of adsorption by up to 0.03 eV (1.5%), a wider cell (where the site was the same) by 0.02 eV (0.8%), and more held layers by 0.02 eV (0.9%), where the percentages are of those energies' mean size. ", "method": "Plane-wave PAW DFT in our DFT code. rev-vdW-DF2 made the structures and vibrations, from starts that learned potentials proposed, and r²SCAN+rVV10, optB88-vdW and RPBE are single points on those structures. optB88-vdW is close kin to rev-vdW-DF2, so their agreement shows little. RPBE has no dispersion, so it binds large fragments too weakly, to the slab and to each other. A star marks what is adsorbed. Energies are electronic, with no zero-point energy unless they say so. PET-MAD ran with D3 dispersion. The slab is Mo64, with its lowest 32 atoms held, in a cell of 1.12 nm² by 22.5 Å, with a dipole correction. Its k-mesh is 2×2 shifted for structures and 3×3 for energies, which are extrapolated from a Gaussian smearing of 0.2 eV. Each energy had a search for lower electronic states. rev-vdW-DF2's also tested for a magnet, and the other methods have spin only where it found one. In a bond or a structure the slab's atoms are marked (s) and the layer's (l), and z is from the slab's highest atom under the layer alone. Atoms count as bonded within 1.22 times the sum of their covalent radii plus 0.1 Å, and hollows of different stacking aren't told apart. Wavenumbers are with the slab held still, so by the reduced mass the stretch of a bond to one of its atoms is too low, by up to about half where that atom is much the lighter. The layer is held still too, so the stretch of a heavy atom's bond to one of its light atoms can be several times too low. The layer's copies are spectators, and whatever the equation names is added to them. Every structure has that same count, which stay whole on the slab but are arranged anew, and its energy is taken against the layer alone, as its own search arranged it, which needn't be the lowest way. What is added can squeeze the spectators into the rest of a small cell, which can cost more than on a wide face at this coverage. Only a metal atom that is added, bare or in a complex, may bond to spectators, and not if one of its ligands is their like. Any other bond to one counts as another species, and so as another step. Whether such a layer would form, or last at a process's temperature, isn't tested here.", "the_layer_alone_in_rev-vdW-DF2": {"copies_by_their_bonds": {"N to 3 Mo": 6, "N to 4 Mo": 2}}, "known_errors": ["Against 9 binding energies of H, O and small molecules on Ru, Rh and Ir, derived from measurements, the mean absolute error was 0.33 eV (29% of the mean size) in rev-vdW-DF2, 0.49 (43%) in r²SCAN+rVV10, 0.33 (29%) in optB88-vdW and 0.29 (25%) in RPBE. In rev-vdW-DF2, all of them were too strong. RPBE's error is mostly that of NH₃ and two alkanes, which it binds too weakly or not at all. In rev-vdW-DF2, 7 differences between them of over 0.2 eV (0.61 on average) were 25% off, and 100% had the right sign. So rev-vdW-DF2 missed our pass mark (0.2 eV and 25%, with differences under 50% off and 85% right in sign). Trends between faces are barely tested. No measured case had a halogen, a precursor or a large ligand, or was on Mo or a compound.", "That check is of clean faces. Among spectators only two values were checked, water's binding among O on Ru and CO's barrier to burning among O on Rh (with 0.44 of a layer, against the measured 0.5), and the mean absolute error was 0.18 eV (20% of the mean size) in rev-vdW-DF2, 0.33 (37%) in r²SCAN+rVV10, 0.18 (21%) in optB88-vdW and 0.27 (30%) in RPBE. These are too few for a pass.", "A lower arrangement may exist. A fragment that is no step's reactant has seldom had such a start.", "Of 161 random states and tops on covered faces, a search twice as long from another seed found one lower by over 0.1 eV for 29 (18%), by 1.12 eV at most, and only a higher one for 25. It found one for 1 of the 2 that had none.", "In 14 random cases with no spin in the narrower cells, VASP's r²SCAN+rVV10 gave the saddles' heights over their two ends within 0.008 eV of this program's on average (1.0% of their mean size), and 0.04 eV at worst."], "search": "The learned potential PET-MAD relaxed 56 starts, and then 32 changes to the lowest. Another learned potential relaxed the lowest again. DFT relaxed 5 of the proposed structures.", "reaction": "NH3(g) → N* + 1.5 H2(g)", "its_energy_eV": {"covered": {"rev-vdW-DF2": -0.81, "r²SCAN+rVV10": -0.75, "optB88-vdW": -0.79, "RPBE": -0.25, "range": "0.56 eV, 86% of their mean size (0.06 eV without RPBE)", "signs": "agree"}, "clean": {"rev-vdW-DF2": -0.95, "r²SCAN+rVV10": -0.95, "optB88-vdW": -1.01, "RPBE": -0.59}}, "rise_from_the_clean_face_eV": {"rev-vdW-DF2": 0.14, "r²SCAN+rVV10": 0.2, "optB88-vdW": 0.22, "RPBE": 0.34, "range": "0.20 eV, 89% of their mean size (0.08 eV without RPBE)", "signs": "agree"}, "in_rev-vdW-DF2": {"bonded": "N to 4 Mo", "bonded_on_the_clean_face": "N to 3 Mo", "bonds_to_the_slab_Å": {"N1–Mo(s)": [1.98, 2.0, 2.04, 2.17]}, "bader_charge_e": -1.36, "work_function_eV": {"the_layer_alone": 3.26, "with_it": 3.22}, "wavenumbers_cm-1": "265 469 662", "to_the_nearest_spectators_Å": ["N1–N(l) 2.93", "N1–N(l) 3.46", "N1–N(l) 3.52"], "structure_Å": "N1 0.00 0.00 0.39; Mo(s) 1.11 1.57 -0.09; Mo(s) 1.56 -1.19 -0.14; Mo(s) -1.66 1.27 -0.18; Mo(s) -1.23 -1.51 -0.04; N(l) -2.88 -0.03 0.96; N(l) 2.47 2.28 1.22; N(l) -1.45 -3.10 1.20"}, "run_times": ["a search for a fragment's layers with the learned potential PET-MAD (100 atoms): 1,037 s on 16 vCPUs (AMD EPYC).", "anneals by molecular dynamics, and relaxations with a learned potential, and not DFT (80 atoms): 88 s on one shared H100.", "relaxations with a learned potential, and not DFT, 2 runs (80 to 81 atoms): 1 to 2 s each on one shared H100.", "rev-vdW-DF2 relaxation of a slab in our DFT code, 10 runs (80 to 81 atoms): 45 to 97 s each on 16 vCPUs (AMD EPYC).", "rev-vdW-DF2 single point on a slab in our DFT code, with a search for lower electronic states, 3 runs (80 to 81 atoms): 21 to 296 s each on 16 vCPUs (AMD EPYC).", "a search for a fragment's poses with the learned potential PET-MAD (65 atoms): 31 s on 16 vCPUs (AMD EPYC).", "a search for a fragment's poses among spectators with the learned potential PET-MAD (81 atoms): 112 s on 16 vCPUs (AMD EPYC).", "r²SCAN+rVV10 single point on a slab in our DFT code, with a search for lower electronic states, 2 runs (80 to 81 atoms): 112 to 154 s each on 16 vCPUs (AMD EPYC).", "optB88-vdW single point on a slab in our DFT code, with a search for lower electronic states, 2 runs (80 to 81 atoms): 39 to 51 s each on 16 vCPUs (AMD EPYC).", "RPBE single point on a slab in our DFT code, with a search for lower electronic states, 2 runs (80 to 81 atoms): 34 to 37 s each on 16 vCPUs (AMD EPYC).", "rev-vdW-DF2 force constants of an adsorbate by finite differences in our DFT code (81 atoms): 89 s on 16 vCPUs (AMD EPYC)."]}